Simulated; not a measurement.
{"formula": "SmScO3", "space_group": "Pnma", "property": "the elastic constants, and the bulk, shear and Young's moduli, in a hybrid", "method": {"name": "small strains in a hybrid, starting from the crystal as relaxed in r²SCAN0", "program": "dft", "run_in": "r²SCAN0", "as_run": ["The DFT code strained the relaxed crystal in r²SCAN0. Its stresses are corrected for a coarse k-mesh by runs of r²SCAN."], "in_general": "The crystal is strained slightly along each independent direction, in the hybrid that relaxed it and its own magnetic order. Each cell's atoms are relaxed on a coarse k-mesh, and r²SCAN's change of stress on a fine one corrects for that, except in a magnetic or correlated insulator, or where a strain nearly closes r²SCAN's gap. The moduli are Hill's means at 0 K. The DFT code relaxes the crystal and each strained cell's atoms, and gives the stresses. Our own scripts combine them and fit the constants.", "caveats": ["Our PAW files hold the 4f electrons of Sm in the core, as those of a trivalent ion, so its 4f moments and levels are left out unless a method treats that shell by name."]}, "notes": ["The DFT code strained the relaxed crystal in r²SCAN0. Its stresses are corrected for a coarse k-mesh by runs of r²SCAN."], "structure": {"cell": {"a": 5.749, "b": 7.935, "c": 5.495}, "sites": [["Sm", "4c", 0.0595, 0.25, 0.4827], ["Sc", "4a", 0, 0, 0], ["O", "4c", 0.4536, 0.25, 0.6162], ["O", "8d", 0.1975, 0.5611, 0.6957]], "relaxed_in": "r²SCAN0", "starting_structure": "a measured one from the Crystallography Open Database"}, "values": {"bulk_modulus_in_GPa": 186, "shear_modulus_in_GPa": 95, "Young's_modulus_in_GPa": 244}, "notes_on_the_results": {"notes": ["Elastic constants in GPa (atoms relaxed under strains of about 1%, x along a and y in the plane of a and b): C₁₁ = 331, C₁₂ = 127, C₁₃ = 137, C₂₂ = 271, C₂₃ = 120, C₃₃ = 315, C₄₄ = 94.1, C₅₅ = 92.4, C₆₆ = 115.", "A polycrystal, by Hill's mean: bulk modulus 186 GPa, shear modulus 95.2 GPa, Young's modulus 244 GPa, Poisson's ratio 0.28.", "Held at the hybrid's lattice and not its own, and with its atoms relaxed, r²SCAN gives a bulk modulus of 186 GPa and a shear modulus of 91.5 GPa."]}, "run_times": {"this_calculation": ["r²SCAN relaxation in a fixed cell for the elastic constants, 7 runs (20 atoms, 72 k-points, 4 steps): 9 to 11 s each on 16 vCPUs (AMD EPYC), summing to 71 s.", "r²SCAN0 relaxation in a fixed cell for the elastic constants, 6 runs (20 atoms, 18 k-points): from 1.8 min to 8.4 min (both of those: 4 steps) on 16 vCPUs, summing to 30 min.", "r²SCAN single point for the elastic constants, 12 runs (20 atoms): from 5 s (18 k-points) to 11 s (72 k-points) on 4 vCPUs (AMD EPYC), summing to 93 s.", "Together these used 8.3 vCPU-hours."]}}